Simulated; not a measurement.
{"formula": "ZrVO4F", "space_group": "C2/m", "property": "spin–orbit splittings at the band edges", "method": {"name": "r²SCAN with spin–orbit coupling", "program": "dft", "known_error": "In our tests on 11 semiconductors with no atom heavier than tellurium, r²SCAN's split-off energies were typically 5% under the measured ones (in Carrier and Wei, arXiv:cond-mat/0403409), while its gaps are usually too narrow, and its spin splittings have had only one test against measurement (Sakano et al., arXiv:1205.3005)."}, "notes": ["The bands, and so the gap, were made self-consistent with spin–orbit coupling, with no atom moved.", "The crystal has an inversion, which with time reversal keeps every level twofold, so no band's spins are split.", "Coordinates of k are in the reciprocal axes of the conventional cell.", "The remaining notes are on the crystal's structure and ground state.", "In our tests on thirteen oxides of pentavalent V, the gap in r²SCAN was from 13% narrower than the measured one to 30% wider, and more often wider."], "values": {"r²SCAN_gap_without_the_coupling_eV": 3.06, "r²SCAN_gap_with_the_coupling_eV": 3.06, "valence_top_at": "near k = (0, 0.17, 0)", "conduction_bottom_at": "zone-boundary point k = (0, 0, 0.5)", "valence_spin_splitting_meV": 0, "valence_spin_splitting_coefficient_α_eV_Å": 0, "conduction_spin_splitting_meV": 0, "conduction_spin_splitting_coefficient_α_eV_Å": 0}, "structure": {"cell": {"a": 9.01, "b": 6.784, "c": 6.507, "beta": 108.56}, "sites": [["Zr", "4i", 0.2148, 0, 0.1036], ["V", "4i", 0.3476, 0, 0.71], ["O", "4i", 0.252, 0, 0.4448], ["O", "4i", 0.4578, 0, 0.2356], ["O", "8j", 0.2061, 0.3087, 0.1509], ["F", "4i", 0.0165, 0, 0.8296]], "relaxed_in": "r²SCAN", "starting_structure": "a calculated one from the Alexandria database"}, "ground_state": {"method": "r²SCAN", "program": "dft", "energy_above_hull_meV_per_atom": 0, "magnetic_order": "none"}, "notes_on_the_results": {"notes": ["Without the coupling, neither edge is a threefold level that lies clear of the other bands, so no split-off energy is given."]}, "run_times": {"this_property": ["r²SCAN+SOC single point with band energies (14 atoms, 48 k-points, with a search for the band edges over many further k-points): 14 s on 16 vCPUs (AMD EPYC)."]}}